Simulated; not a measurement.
{"film": "amorphous Ga–Zn oxide (Ga:Zn = 2:1)", "defect": "an oxygen vacancy", "method": "Plane-wave PAW DFT in VASP 6.6.1, with the potentials In_d, Ga_d_GW, Zn, O and H, at 450 eV, in a periodic amorphous cell of about 72 metal atoms, made self-consistent at the one k-point (¼, ¼, ¼). Each run begins with a rough one in PBEsol, which in a charged cell gives a BRMIX warning, as it starts from neutral atoms. Every run is a single point at a structure that r²SCAN relaxed in our DFT code, in a cell that a learned potential had quenched. A defect's structure is a minimum from a search about one site. It needn't be the lowest there, nor its charge the stable one. The cell has one defect for about 100 O, and a uniform background cancels any charge. Its O are matched to the perfect film's by the least movement, which also names any vacant site, and a distance from the defect is from the nearest of that site and its H. r²SCAN and LAK are meta-GGAs, and HSE06 is a screened hybrid. A hyperfine coupling, as ESR or ENDOR sees it, is between the cell's one unpaired electron and a nucleus, with the atoms at rest, scalar relativity and no spin–orbit coupling. It has an isotropic (Fermi contact) part and a dipolar one, and its principal values include both. The core's polarisation is included for O, and left out for the metals. The nuclear g-factors are 5.586 for ¹H, −0.758 for ¹⁷O, 1.231 for ¹¹⁵In, 1.344 for ⁶⁹Ga and 0.350 for ⁶⁷Zn, from PySCF's table. An atom's spin is that within its own sphere, so the atoms' spins add up to less than one, and H's small sphere holds only about 37% of a neutral H atom's. The spread is the share of the atoms over which the spin lies, by the participation ratio of their spins' sizes. The pattern's standard deviation is that in field of all the ESR lines together, resolved splittings included, from the couplings of all the cell's In, Ga and H, taken as those isotopes, over all directions, at a g of 2 and in a much greater field. It isn't one line's width, and where one nucleus gives most of it, ESR may see separate lines. In, Ga and Zn count as bonded to O within 2.65, 2.35 and 2.5 Å, and to H within 2.45, 2.2 and 2.25, and H to O within 1.3.", "film's_making": "The film is modelled by 8 cubic, periodic and stoichiometric cells of 168 atoms, with no surface and no hydrogen of their own. A learned potential cooled each from a melt, at 10 K/ps from 1,900 to 700 K, at no pressure. r²SCAN relaxed the cells to zero pressure, though a cube keeps a shear stress of about 1 GPa, and aged them: it put a vacancy (neutral, and +2) or a proton at each O, or a hydride beside each metal atom, relaxed, undid that and relaxed again, and kept any form that was over 0.04 eV lower with no O–O or metal–metal bond. A wider search can still find lower ones. A sputtered or ALD film isn't made so, and its structure may differ.", "known_errors": "Such a form is almost never the stable one, and many sites have none. Of about 2,100, 99% lay over the mean of the two neighbouring charges in HSE06, and a neutral H atom by 1.7 to 3.2 eV. In eight small radicals in r²SCAN, each element's largest principal values were on average within 3% of those of PySCF with all electrons. In another, whose spin lies in a p orbital of O, r²SCAN's isotropic part there was 50% too large, and HSE06's 4%. At a Zn with spin in its d shell, the core's term that is left out can exceed the isotropic coupling. In six defects' cells in r²SCAN, four k-points moved the largest isotropic coupling by at most 3%, though in three the gap closed, so a larger cell, which wasn't tried, might not hold the electron so. LAK's and HSE06's values are at r²SCAN's structure, and would differ at their own. No second code has repeated a film.", "lab_check": "Against the largest principal values at ten nuclei, of interstitial Zn in ZnSe, H in CaF₂, muonium in MgO and the radicals ZnH, GaO and InO, HSE06's median miss was 5%, with eight within 30%, which passes our bars of 15% and three quarters. r²SCAN's was 5%, and LAK's 6%. But the only Ga and In among them, in GaO and InO, were 46 and 68% too small in HSE06, 30 and 44% in r²SCAN, and 10 and 12% in LAK. We found no measured coupling of a vacancy, or in a film.", "series": "Hyperfine couplings: oxygen vacancies in amorphous Ga–Zn oxide (Ga:Zn = 2:1)", "cell": {"name": "cell 4, site 160", "atoms_with_no_defect": "Ga48 Zn24 O96", "side_Å": 12.8, "film's_density_g/cm³": 5.08}, "charge": "+1", "metals_about_the_vacant_site_in_the_perfect_film": "Ga2Zn", "atoms_within_4_Å_of_the_defect_or_described_below,_by_their_numbers_in_this_cell,_xyz_in_Å": "the vacant site: 0.00 0.00 0.00; Ga 5: 0.39 1.05 -0.84; Ga 38: 0.97 -0.77 1.32; O 149: -0.77 0.82 -2.14; O 157: 0.20 -2.36 0.94; O 142: -0.13 2.54 0.19; Zn 52: -2.59 -0.49 0.27; O 158: 2.13 1.11 -1.54; O 101: -1.89 -0.72 2.01; O 110: 2.74 -0.68 0.79; O 122: -2.79 1.29 -0.41; O 97: 0.70 -0.47 3.11; O 79: -2.52 -2.07 -0.74; Ga 23: -2.04 2.83 0.27; Zn 53: -1.45 -2.63 1.99; Ga 33: -1.45 -2.64 -2.11; Ga 15: 1.20 3.19 1.41; O 90: -0.40 -1.76 -3.26; Ga 28: 0.85 -3.65 -0.14; Zn 64: 3.44 -1.57 -0.85; Ga 29: -0.13 0.98 -3.82; O 115: 2.87 2.60 0.96; Ga 3: 4.30 -0.78 1.75; Ga 35: 0.19 -1.66 4.62", "electrons": "one more than O²⁻, OH⁻, H⁻ and H₂ need", "spin's_spread": {"r²SCAN": 0.049, "LAK": 0.049, "HSE06": 0.044}, "atom_with_the_most_spin_in_its_sphere": {"r²SCAN": "Ga 5", "LAK": "Ga 5", "HSE06": "Ga 5"}, "nuclei,_which_are_any_H_and_the_atoms_with_the_most_spin_or_contact_density": [{"nucleus": "⁶⁹Ga of atom 5", "neighbours": "O at 1.76, 1.88 and 1.89 Å; nearest metal Ga at 2.88 Å", "from_the_defect_Å": 1.39, "in_the_perfect_film": "O at 1.79, 1.82, 1.89 and 1.90 Å; nearest metal Ga at 3.06 Å", "moved_from_there_Å": 0.47, "spin_in_s,_p_and_d": {"r²SCAN": "0.051 0.079 0.014", "LAK": "0.051 0.077 0.014", "HSE06": "0.053 0.085 0.016"}, "isotropic_coupling_MHz": {"r²SCAN": 958, "LAK": 959, "HSE06": 967}, "principal_values_MHz": {"r²SCAN": [900, 901, 1071], "LAK": [897, 899, 1080], "HSE06": [906, 908, 1086]}}, {"nucleus": "⁶⁹Ga of atom 38", "neighbours": "O at 1.81, 1.83 and 1.84 Å; nearest metal Ga at 2.88 Å", "from_the_defect_Å": 1.81, "in_the_perfect_film": "O at 1.83, 1.84, 1.85 and 1.87 Å; nearest metal Zn at 3.08 Å", "moved_from_there_Å": 0.16, "spin_in_s,_p_and_d": {"r²SCAN": "0.048 0.075 0.015", "LAK": "0.047 0.073 0.015", "HSE06": "0.050 0.080 0.016"}, "isotropic_coupling_MHz": {"r²SCAN": 895, "LAK": 883, "HSE06": 907}, "principal_values_MHz": {"r²SCAN": [841, 843, 1002], "LAK": [825, 827, 997], "HSE06": [850, 852, 1019]}}, {"nucleus": "¹⁷O of atom 142", "neighbours_(and_how_many_O_each_metal_has)": "Ga at 1.89 Å (3 O), Ga at 1.92 Å (4 O), Ga at 1.92 Å (4 O)", "from_the_defect_Å": 2.55, "in_the_perfect_film": "Ga at 1.89 Å (4 O), Ga at 1.90 Å (4 O), Ga at 1.91 Å (4 O)", "moved_from_there_Å": 0.39, "spin_in_s,_p_and_d": {"r²SCAN": "0.006 0.060 0.000", "LAK": "0.006 0.063 0.000", "HSE06": "0.006 0.057 0.000"}, "isotropic_coupling_MHz": {"r²SCAN": -49.7, "LAK": -51.5, "HSE06": -47.8}, "principal_values_MHz": {"r²SCAN": [-37.4, -37.7, -74.1], "LAK": [-39.5, -39.7, -75.5], "HSE06": [-35.9, -36.1, -71.4]}}, {"nucleus": "¹⁷O of atom 110", "neighbours_(and_how_many_O_each_metal_has)": "Ga at 1.84 Å (5 O), Ga at 1.84 Å (3 O), Zn at 2.00 Å (4 O)", "from_the_defect_Å": 2.93, "in_the_perfect_film": "Ga at 1.82 Å (4 O), Ga at 1.85 Å (4 O), Zn at 2.01 Å (4 O)", "moved_from_there_Å": 0.05, "spin_in_s,_p_and_d": {"r²SCAN": "0.006 0.051 0.000", "LAK": "0.007 0.052 0.000", "HSE06": "0.007 0.047 0.000"}, "isotropic_coupling_MHz": {"r²SCAN": -57.1, "LAK": -59.4, "HSE06": -57.0}, "principal_values_MHz": {"r²SCAN": [-46.6, -47.1, -77.6], "LAK": [-49.2, -49.8, -79.2], "HSE06": [-47.0, -47.4, -76.7]}}, {"nucleus": "⁶⁹Ga of atom 3", "neighbours": "O at 1.81, 1.84, 1.89, 2.01 and 2.34 Å; nearest metal Zn at 2.86 Å", "from_the_defect_Å": 4.71, "in_the_perfect_film": "O at 1.82, 1.82, 1.88 and 1.99 Å; nearest metal Zn at 2.83 Å", "moved_from_there_Å": 0.06, "spin_in_s,_p_and_d": {"r²SCAN": "0.004 0.004 0.001", "LAK": "0.003 0.004 0.001", "HSE06": "0.003 0.004 0.001"}, "isotropic_coupling_MHz": {"r²SCAN": 67.4, "LAK": 64.5, "HSE06": 62.1}, "principal_values_MHz": {"r²SCAN": [64.0, 64.1, 74.2], "LAK": [61.0, 61.1, 71.5], "HSE06": [58.7, 58.8, 68.7]}}, {"nucleus": "⁶⁹Ga of atom 35", "neighbours": "O at 1.83, 1.91, 1.92, 1.99 and 2.16 Å; nearest metal Ga at 2.84 Å", "from_the_defect_Å": 4.91, "in_the_perfect_film": "O at 1.83, 1.92, 1.95, 1.95 and 2.19 Å; nearest metal Ga at 2.86 Å", "moved_from_there_Å": 0.11, "spin_in_s,_p_and_d": {"r²SCAN": "0.001 0.001 0.001", "LAK": "0.001 0.001 0.001", "HSE06": "0.001 0.001 0.001"}, "isotropic_coupling_MHz": {"r²SCAN": 14.2, "LAK": 11.8, "HSE06": 12.2}, "principal_values_MHz": {"r²SCAN": [13.1, 13.5, 16.0], "LAK": [10.6, 10.9, 13.8], "HSE06": [11.2, 11.5, 14.0]}}], "ESR_pattern's_standard_deviation_mT": {"whole": {"r²SCAN": 52.6, "LAK": 52.3, "HSE06": 53.2}, "without_the_nucleus_that_adds_most": {"r²SCAN": 36.0, "LAK": 35.5, "HSE06": 36.5}}, "run_times": ["r²SCAN single point with spin, and hyperfine couplings, in VASP (167 atoms): 1,436 s on 16 vCPUs (Intel Xeon).", "LAK single point with spin, and hyperfine couplings, in VASP (167 atoms): 1,112 s on 16 vCPUs (AMD EPYC).", "HSE06 single point with spin, and hyperfine couplings, in VASP (167 atoms): 4,132 s on 32 vCPUs (AMD EPYC)."]}